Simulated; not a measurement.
{"formula": "Ce4Sb3", "space_group": "I-43d", "property": "relaxed structure and formation energy", "method": {"name": "r²SCAN+rVV10", "program": "dft", "known_error": "On compounds with a large volume per atom in our tests, it missed measured formation enthalpies by 0.06 eV per atom and volumes by 1.7% on average."}, "notes": ["A learned potential took the relaxation's first steps, and DFT finished it. No distortion of lower symmetry was looked for, except any that an order of spins or orbitals brings, so the crystal may be unstable against one.", "The values with spin–orbit coupling rest on a further run, with no atom moved and the spins started along c. All the others leave it out.", "The hull is built from a list of measured and predicted phases of these elements, in the same method. Most of those were relaxed by a learned potential and then loosely by DFT, which in a few left the potential's cell as it was.", "The states at the Fermi level are averaged over about 0.1 eV.", "The formation energy is relative to fcc Ce and rhombohedral Sb.", "Our list of phases has no other structure of this formula, so none was compared.", "r²SCAN leaves the 4f electron of trivalent Ce at the Fermi level, which can make an insulator a metal. A partly filled 4f shell has several states in r²SCAN, and a calculation can end in one that is up to 0.1 eV per atom above the lowest.", "r²SCAN+rVV10 can give a metal moments that are too large, or that the real one lacks, and can choose the wrong order.", "The moment on Ce is the spin alone, without the orbital moment, which opposes the spin and is usually larger."], "caution": "Some of these results are doubtful; see the notes after them.", "structure": {"cell": {"a": 9.579}, "sites": [["Ce", "16c", 0.0721, 0.0721, 0.0721], ["Sb", "12a", 0.375, 0, 0.25]], "relaxed_in": "r²SCAN+rVV10", "before_relaxation": {"source": "a calculated one from the Materials Project", "space_group": "I-43d", "cell": {"a": 9.553}, "sites": [["Ce", "16c", 0.0724, 0.0724, 0.0724], ["Sb", "12a", 0.375, 0, 0.25]]}}, "values": {"formation_energy_eV_per_atom": -1.215, "energy_above_hull_meV_per_atom": 0, "cohesive_energy_eV_per_atom": 4.9, "band_gap_eV": 0.0, "states_at_fermi_level_per_eV_per_atom": 0.45, "unenhanced_sommerfeld_coefficient_mJ_per_K2_per_mol_of_atoms": 1.06, "density_g_per_cm3": 7.0, "volume_Å3_per_atom": 31.39, "magnetic_order": "ferromagnetic", "kind_of_order_is_decided_in_this_method": false, "net_moment_μB_per_formula_unit": 6.94, "formation_energy_with_spin_orbit_eV_per_atom": -1.212, "band_gap_with_spin_orbit_eV": 0.0, "states_at_fermi_level_with_spin_orbit_per_eV_per_atom": 0.43, "dimensions_of_bonding": 3, "is_polar": false, "nearest_neighbours_Å": {"Ce–Sb": 3.2}, "neighbours": {"Ce": "6 Sb (3 at 3.20 and 3 at 3.44 Å) and 3 Ce at 3.68 Å", "Sb": "8 Ce (4 at 3.20 and 4 at 3.44 Å)"}, "lowest_mixture_of_other_formulas": [{"formula": "CeSb", "space_group": "Fm-3m", "share_of_atoms": 0.571, "formation_energy_eV_per_atom": -1.364, "structure_is_from": "the Materials Project"}, {"formula": "Ce2Sb", "space_group": "I4/mmm", "share_of_atoms": 0.429, "formation_energy_eV_per_atom": -0.958, "structure_is_from": "the Materials Project"}], "energy_above_that_mixture_meV_per_atom": -25}, "measured": ["The measured ordered moment of its Ce atoms is about 1.24 μB, at 2 K, by neutron diffraction (Nirmala et al., Journal of Magnetism and Magnetic Materials, 2008). In Ce the orbital moment opposes the spin and is often the larger, so the measured moment can't be compared with a calculated spin, and any nearness of the two is chance. The order that was measured isn't listed here, so this moment says nothing for or against the calculated order.", "An ordered moment that is measured by neutrons includes the orbital part, and in an antiferromagnet is lowered by zero-point fluctuations of the spins, while a calculated one is the spin within a sphere.", "Measured: Sommerfeld coefficient 91.4 mJ/(K²·mol of atoms) (Th3P4 type, high-temperature value, above magnetic transition, zero field).", "Measured: band gap 0 eV (Th3P4 type, a metal, no gap)."], "notes_on_the_results": {"notes": ["The relaxed crystal is itself among the listed phases, one from the Materials Project, and the Materials Project or the COD lists a sample in its space group.", "The magnetic order is undecided, since the states that were compared may fill their orbitals differently."]}, "run_times": {"relaxation_and_ground_state": ["r²SCAN+rVV10 single point, 3 runs (14 atoms): from 36 s (5×5×5 k-mesh, light settings) to 8.1 min (108 k-points, spin-polarised, light settings) on 4 vCPUs (AMD EPYC), summing to 15 min.", "r²SCAN+rVV10 single point, 9 runs (spin-polarised): from 95 s (14 atoms, 5×5×5 k-mesh, light settings) to 44 min (28 atoms, 64 k-points, light settings) on 16 vCPUs (AMD EPYC), summing to 93 min.", "r²SCAN+rVV10 single point (28 atoms, 108 k-points, spin-polarised): 42 min on 32 vCPUs (AMD EPYC).", "r²SCAN+rVV10 relaxation (14 atoms, 5×5×5 k-mesh, spin-polarised, 6 steps): 7.0 min on 16 vCPUs (AMD EPYC).", "r²SCAN+rVV10 relaxation (28 atoms, 54 k-points, spin-polarised, 4 steps): 28 min on 32 vCPUs (AMD EPYC).", "r²SCAN+rVV10 relaxation, with its SCF unconverged (28 atoms, 54 k-points, spin-polarised): 14 min on 16 vCPUs (AMD EPYC).", "r²SCAN+rVV10 single point, with its SCF unconverged (28 atoms, 108 k-points, spin-polarised): 20 min on 16 vCPUs (AMD EPYC).", "r²SCAN+rVV10 single point with band energies, 2 runs (14 atoms, 6×6×6 k-mesh, spin-polarised): 6.4 min (bands at 29 k-points) and 7.0 min (bands at 2 k-points) on 16 vCPUs (AMD EPYC).", "r²SCAN+rVV10 single point with density of states (14 atoms, 4×4×4 k-mesh, 8×8×8 k-mesh for the density of states, spin-polarised): 3.4 min on 16 vCPUs (AMD EPYC).", "r²SCAN+rVV10+SOC single point with density of states (14 atoms, 4×4×4 k-mesh, 8×8×8 k-mesh for the density of states): 20 min on 16 vCPUs (AMD EPYC).", "Together these used 83 vCPU-hours."]}}